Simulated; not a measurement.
{"formula": "Cs2BaPb4", "space_group": "Cmcm", "property": "orbital make-up of the electronic states", "method": {"name": "r²SCAN, with Löwdin's projections of the states", "program": "our DFT code", "known_error": "In our tests on 61 crystals, our DFT code and VASP agreed within 0.05 eV on a centre and 1 point on a share nine times in ten, but another choice of orbitals often changes a share by 10 to 60% of itself, and typically moves a centre by 0.1 eV, or by 0.3 for an early metal's d and 0.7 for a metal's p."}, "notes": ["Our DFT code projects the states on free atoms' orbitals, made orthogonal by Löwdin's method, and our own script averages over energy, so counts and shares are approximate.", "A shell's centre is the mean energy of the middle 80% of its filled states, over all its element's atoms, and its marks are the means around their 10% and 90% points. Its count includes its share of the bonds, so a formally empty shell has one too.", "Energies are from the Fermi level, and states are counted down to −17 eV. A shell may have gaps between its marks, so its centre is a mean and needn't be a level. Weight in a distant band can pull a mark far out, and the centre too.", "Densities of states are of both spins, and are converged to about 5%, except beside narrow peaks and in dips. Those at the Fermi level are averaged over about 0.1 eV, so beside a steep edge they take in its tail.", "The empty d shell of Cs isn't projected on, though those of Ca, Sr and Ba are. So the other atoms' figures take in part of that weight, and can read up to about a fifth higher than they would beside one of those three.", "The rest of the states lies in shells that aren't named, such as most elements' outer s, or in no orbital, as between the atoms. Most metals' empty p shells aren't projected on, so their neighbours' counts and shares take in part of that weight.", "The empty d shell of Ba is projected on for the shares, and not for the counts.", "The d shell of Ba is wide enough to take in part of the neighbours' states, so its weight at the Fermi level can be too high.", "These states are calculated without spin–orbit coupling, which would split Ba 5p, Cs 5p and Pb 6p."], "values": {"filled_shells": {"Cs 5p": {"electrons_per_atom": 6.0, "centre_eV": -10.69, "lower_mark_eV": -11.1, "upper_mark_eV": -10.3}, "Ba 5p": {"electrons_per_atom": 6.0, "centre_eV": -14.65, "lower_mark_eV": -14.8, "upper_mark_eV": -14.5}, "Pb 6s": {"electrons_per_atom": 1.7, "centre_eV": -8.4, "lower_mark_eV": -10.3, "upper_mark_eV": -5.8}, "Pb 6p": {"electrons_per_atom": 2.9, "centre_eV": -1.83, "lower_mark_eV": -6.2, "upper_mark_eV": -1.0}}, "states_at_the_fermi_level_per_eV_per_atom": 0.26, "mean_states_per_eV_per_atom_in_ranges_from_the_fermi_level": {"−1.5 to 0 eV": 0.58, "−0.3 to 0 eV": 0.099, "0 to 0.3 eV": 0.5, "0 to 1.5 eV": 0.61}, "shares_at_the_fermi_level_percent": {"Pb 6p": 58, "Ba 5d": 21, "Pb 6s": 4, "the rest": 16}, "states_at_the_fermi_level_per_eV_per_atom_of_its_element": {"Ba 5d": 0.39, "Pb 6s": 0.02, "Pb 6p": 0.26}}, "structure": {"cell": {"a": 20.684, "b": 9.363, "c": 6.755}, "sites": [["Cs", "8g", 0.1845, 0.1203, 0.25], ["Ba", "4c", 0, 0.3537, 0.25], ["Pb", "8e", 0.3495, 0, 0], ["Pb", "8g", 0.0763, 0.7327, 0.25]], "relaxed_in": "r²SCAN", "starting_structure": "a calculated one from the Alexandria database"}, "ground_state": {"method": "r²SCAN", "program": "our DFT code", "energy_above_hull_meV_per_atom": 52, "magnetic_order": "none"}, "notes_on_the_results": {"notes": ["Within 1.5 eV of the Fermi level the density of states, per eV and atom and averaged over about 0.1 eV, is highest (1.57) at −1.20 eV. It stays above half of that from −1.83 to −1.02 eV, which reaches beyond those 1.5 eV. Within 1.5 eV of the Fermi level it is lowest (0.094) at −0.30 eV.", "The remaining notes are on the crystal's structure and ground state.", "Spin–orbit coupling takes the ground state's density of states at the Fermi level from 0.26 to 0.20 per eV per atom."]}, "run_times": {"this_property": ["Our DFT code, r²SCAN single point with density of states, 2 runs (14 atoms, 96 k-points, 640-point k-mesh for the density of states): 2.5 to 2.6 min each on 16 vCPUs (Intel Xeon).", "Of these, the runs added for the analysis of the shells (methods run: r²SCAN) used 42 vCPU-minutes.", "Of these, the runs added for the analysis of the Fermi level (methods run: r²SCAN) used 39 vCPU-minutes.", "A calculation may also rest on runs that weren't added for it."]}}